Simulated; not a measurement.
{"formula": "Ca3NpO6", "space_group": "R-3", "property": "magnetic ordering temperature, exchange couplings and magnons", "method": {"name": "r²SCAN+U (U = 1 eV on Np) fit to collinear orders' energies, with a classical Monte Carlo", "program": "The DFT code and UppASD 6.0.2", "known_error": "Our tests had too few crystals with such spins to give its error."}, "notes": ["These values belong to the calculated collinear order, which may well not be the real one, and another order would have others.", "The couplings are from the energies of collinear orders, with the relaxed crystal held. 13 runs were made, in cells of up to 40 atoms. The k-meshes have 16 to 32 points.", "The Curie–Weiss temperature is much rougher than an ordering temperature, and can have the wrong sign where couplings compete.", "With the same couplings, quantum spins S would have mean-field and Curie–Weiss temperatures (S + 1)/S times as large as these classical ones.", "With a U the couplings and magnons may still be too strong. Classical spins order too low, which can hide that in the temperature.", "An element's sites are numbered as they come in the structure.", "The remaining notes are on the crystal's structure and ground state.", "The ground state's moments on neptunium are the spins alone, without the orbital moments that spin–orbit coupling brings. The real moments on neptunium, and their order, may be quite different, or they may vanish.", "With spin–orbit coupling a gap in r²SCAN+U is usually too narrow, so it needn't be nearer the real one than the gap without.", "r²SCAN+U can choose the wrong magnetic order, or give one to a crystal that really has none."], "caution": "The crystal's structure or ground state is in some doubt; see the notes after the results.", "values": {"curie_temperature_K": null}, "structure": {"cell": {"a": 9.594, "c": 11.343}, "sites": [["Ca", "18f", 0.0391, 0.2676, 0.21], ["Np", "3a", 0, 0, 0], ["Np", "3b", 0, 0, 0.5], ["O", "18f", 0.0263, 0.181, 0.8875], ["O", "18f", 0.0294, 0.1979, 0.4052]], "relaxed_in": "r²SCAN+U (U = 1 eV on Np)", "starting_structure": "a calculated one from the Alexandria database"}, "ground_state": {"method": "r²SCAN+U", "program": "dft", "energy_above_hull_meV_per_atom": 0, "magnetic_order": "ferrimagnetic", "kind_of_order_is_decided_in_this_method": false}, "notes_on_the_results": {"notes": ["Because of the f moments of Np, none of the figures below is given as a value.", "They are fitted to E = −Σ J e·e over pairs of unit vectors, so a positive J favours parallel spins. There are 6 couplings, out to 9.4 Å, which take in those of longer bonds. Of the couplings, 1 is too small to tell from none, and taken as none. The fit misses the energies by 0.00 meV per spin, where those energies span 0.34 meV per spin. The spins are Np1 1.0 and Np2 1.0 μB, by the orders' net moments. Spin–orbit coupling is left out, and the functional describes the f moments of Np badly, so what follows may be far from the truth. One of the orders lies 0.09 meV per spin below the calculated order.", "The chief couplings in meV, each with the first atom's number of such neighbours and how their spins lie: Np1–Np2 +0.02 (2 at 5.67 Å, opposed), −0.05 (6 at 5.85 Å, opposed); Np1–Np1 −0.05 (6 at 6.71 Å, parallel), 0.00 (6 at 9.37 Å, parallel); Np2–Np2 −0.02 (6 at 6.71 Å, parallel).", "All of one atom's couplings add up to: Np1 −0.03, Np2 +0.11 meV. In such a sum each counts as positive where it favours this order. In the model, parallel spins lie 0.25 meV per spin above this order, with the structure held.", "Cooled in UppASD, the model ends in a spiral or canted state, 0.14 meV per spin below this order. That gain is 88.2% of the cooled state's energy. In that state the Np1–Np2 pairs at 5.85 Å that are opposed in this order have a mean cosine of −0.38, and the Np1–Np1 pairs at 6.71 Å that are parallel in this order have a mean cosine of −0.71.", "In a classical Monte Carlo (UppASD) the cooled state orders at 0.77 K, against 1.2 K in mean field. That state isn't the collinear order that was calculated. The Curie–Weiss temperature is −1.8 K for these classical spins.", "The remaining notes are on the crystal's structure and ground state.", "The magnetic order is undecided, since the lowest states are too close to rank with confidence. Its opposed Np moments are equal, as in an antiferromagnet, and it counts as ferrimagnetic only because no symmetry relates their sites."]}, "run_times": {"this_property": ["r²SCAN+U single point, 2 runs (20 atoms, 32 k-points, spin-polarised): 42 to 46 s each on 4 vCPUs (Intel Xeon).", "r²SCAN+U single point, 11 runs (40 atoms, 16 k-points, spin-polarised): 21 to 73 s each on 16 vCPUs (Intel Xeon), summing to 8.4 min.", "UppASD, classical Heisenberg Monte Carlo temperature scan with the model's ground state (2 spins and 17 couplings per cell, supercells of some thousands of spins): 58 s on 16 vCPUs (AMD EPYC).", "Together these used 2.6 vCPU-hours."]}}